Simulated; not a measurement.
{"formula": "Mn2Au", "space_group": "I4/mmm", "property": "relaxed structure and formation energy", "method": {"name": "r²SCAN", "program": "our DFT code", "known_error": "On magnetic metals in our tests, it missed measured formation enthalpies by 0.08 eV per atom and volumes by 2% on average."}, "notes": ["A learned potential took the relaxation's first steps, and DFT finished it. No distortion of lower symmetry was looked for, except any that an order of spins or orbitals brings, so the crystal may be unstable against one.", "The values with spin–orbit coupling rest on a further run, with no atom moved and the spins started along c. All the others leave it out. In our tests on six compounds, our DFT code and VASP differed by 0.01 eV per atom on average in the coupling's effect on the formation energy.", "The hull is built from a list of measured and predicted phases of these elements, in the same method. Most of those were relaxed by a learned potential and then loosely by DFT, which in a few left the potential's cell as it was.", "In our tests the cohesive energies of 22 transition metals missed by 0.4 eV per atom on average, and a compound carries its elements' errors in proportion.", "The states at the Fermi level are averaged over about 0.1 eV.", "The formation energy is relative to antiferromagnetic δ-Mn (lower in r²SCAN than its usual form) and fcc Au.", "Our list of phases has no other structure of this formula, so none was compared.", "r²SCAN can give a metal moments that are too large, or that the real one lacks, and can choose the wrong order.", "r²SCAN's large moments on Mn made several metals' volumes over 5% too large in our tests."], "structure": {"cell": {"a": 3.324, "c": 8.479}, "sites": [["Mn", "4e", 0, 0, 0.3316], ["Au", "2a", 0, 0, 0]], "relaxed_in": "r²SCAN", "before_relaxation": {"source": "a measured one from the Crystallography Open Database", "space_group": "I4/mmm", "cell": {"a": 3.328, "c": 8.539}, "sites": [["Mn", "4e", 0, 0, 0.333], ["Au", "2a", 0, 0, 0]]}}, "values": {"formation_energy_eV_per_atom": -0.344, "energy_above_hull_meV_per_atom": 0, "cohesive_energy_eV_per_atom": 3.64, "band_gap_eV": 0.0, "states_at_fermi_level_per_eV_per_atom": 0.24, "unenhanced_sommerfeld_coefficient_mJ_per_K2_per_mol_of_atoms": 0.58, "density_g_per_cm3": 10.88, "volume_Å3_per_atom": 15.61, "magnetic_order": "antiferromagnetic", "kind_of_order_is_decided_in_this_method": true, "net_moment_μB_per_formula_unit": 0.0, "formation_energy_with_spin_orbit_eV_per_atom": -0.364, "band_gap_with_spin_orbit_eV": 0.0, "states_at_fermi_level_with_spin_orbit_per_eV_per_atom": 0.25, "dimensions_of_bonding": 3, "is_polar": false, "nearest_neighbours_Å": {"Mn–Mn": 2.73, "Mn–Au": 2.75}, "neighbours": {"Mn": "5 Mn (4 at 2.73 and 1 at 2.86 Å) and 5 Au (4 at 2.75 and 1 at 2.81 Å)", "Au": "10 Mn (8 at 2.75 and 2 at 2.81 Å)"}, "shortest_distances_of_other_pairs_Å": {"Au–Au": 3.32}, "lowest_mixture_of_other_formulas": [{"formula": "Mn3Au", "space_group": "P4/mmm", "share_of_atoms": 0.667, "formation_energy_eV_per_atom": -0.233, "structure_is_from": "the Materials Project"}, {"formula": "MnAu", "space_group": "P4/mmm", "share_of_atoms": 0.333, "formation_energy_eV_per_atom": -0.345, "structure_is_from": "the Materials Project"}], "energy_above_that_mixture_meV_per_atom": -75}, "measured": ["Measured at an unlisted temperature: a = 3.328 Å and c = 8.539 Å (Acta Crystallographica A 26, 379, 1970; COD 2310077). The relaxed volume is 0.9% smaller. In the measured cell, the relaxed fractional coordinates put every atom within 0.02 Å of its measured place.", "The measured magnetic order is antiferromagnetic, k = (0, 0, 0), at 295 K, by neutron diffraction, on a single crystal (Gebre et al., arXiv:2404.15525, 2024).", "The measured ordered moment of its Mn atoms is about 4 μB, by neutron diffraction, on a powder (quoted by Gebre et al., arXiv:2404.15525, 2024).", "The measured direction of the moments is in the basal plane, at 295 K, by neutron diffraction, on a single crystal (Gebre et al., arXiv:2404.15525, 2024).", "The measured resistivity is about 16 μΩ cm, in the basal plane, at room temperature, by four-point measurement, on a single crystal (Gebre et al., arXiv:2404.15525, 2024).", "A real order can be non-collinear, or repeat over a longer distance than any of the few arrangements that are calculated.", "An ordered moment that is measured by neutrons includes the orbital part, and in an antiferromagnet is lowered by zero-point fluctuations of the spins, while a calculated one is the spin within a sphere.", "Measured: band gap 0 eV (tetragonal I4/mmm, metallic, no gap).", "Measured: volume 15.76 Å³/atom (diffraction)."], "run_times": {"relaxation_and_ground_state": ["Our DFT code, r²SCAN single point, 17 runs (spin-polarised): from 3 s (3 atoms, 200 k-points) to 21 s (3 atoms, 972 k-points, light settings) on 4 vCPUs (AMD EPYC), summing to 2.7 min.", "Our DFT code, r²SCAN single point, 2 runs (6 atoms, 576 k-points, spin-polarised, light settings): 16 to 20 s each on 16 vCPUs.", "Our DFT code, r²SCAN relaxation, 3 runs (3 atoms, spin-polarised): from 32 s (800 k-points, 5 steps) to 80 s (864 k-points, 13 steps) on 4 vCPUs (AMD EPYC), summing to 2.5 min.", "Our DFT code, r²SCAN relaxation, 2 runs (3 atoms, 4,608 k-points, spin-polarised): 40 s (5 steps) and 2.8 min (10 steps) on 16 vCPUs (AMD EPYC).", "Our DFT code, r²SCAN single point with band energies (3 atoms, 4,608 k-points, bands at 387 k-points, spin-polarised): 12 s on 16 vCPUs (AMD EPYC).", "Our DFT code, r²SCAN single point with density of states (3 atoms, 3,087 k-points, spin-polarised): 59 s on 4 vCPUs (AMD EPYC).", "Our DFT code, r²SCAN+SOC single point with density of states (3 atoms, 3,087 k-points): 94 s on 16 vCPUs (AMD EPYC).", "Together these used 2.0 vCPU-hours."]}}